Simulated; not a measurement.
{"title": "SnH₃* → SnH₂* + H*, at the two atoms of one dimer (Ge–SnH₃ and Ge–H) on Si(001)-2×1, with its top layer of Ge", "sort": "decomposition of an adsorbed fragment", "process": "epitaxy on Si from the vapour, or its doping, pretreatment or contamination", "equation": "SnH₃* → SnH₂* + H*", "surface": "Si(001)-2×1, with its top layer of Ge: rows of dimers, eight to a cell. It is clean but for the reacting site. The site is the two atoms of one dimer (Ge and Ge), of which the first bears SnH₃ and the second H. In the equation, * marks a group on the surface.", "series": [{"series": "decomposition of an adsorbed fragment, as the reaction changes (crystal: Si; face: (001)-2×1; cover of the other sites: none; site: the two atoms of one dimer; other atom's group: H; top layers: with its top layer of Ge)", "what_changes": "the reaction", "here": "SnH₃* → SnH₂* + H*, at the two atoms of one dimer (Ge–SnH₃ and Ge–H)"}, {"series": "decomposition of an adsorbed fragment, as the top layers change (reaction: SnH₃* → SnH₂* + H*; crystal: Si; face: (001)-2×1; cover of the other sites: none; site: the two atoms of one dimer; other atom's group: H)", "what_changes": "the top layers", "here": "with its top layer of Ge, at the two atoms of one dimer (Ge–SnH₃ and Ge–H)"}], "method": {"slab": "The slab has 7 atomic layers, and was built at the bulk's r²SCAN+rVV10 lattice constants. Its lowest two layers are held, as is the underside's ending of H. The top's reconstruction and cover were chosen, and weren't tested against others. For this record DFT relaxed all but the 64 held atoms of the slab's 149 (SnGe₁₆Si₉₆H₃₆), in a periodic cell of 15.37 by 15.37 Å at 90° (2.36 nm²) that is 25 Å high. Any DFT that went into making the slab beforehand, as for its lattice constants, was done in our DFT code, another plane-wave PAW code.", "dft": "Plane-wave PAW DFT in VASP 6.6.1, with a cutoff of 500 eV, the single k-point (0.25, 0.25), Gaussian smearing of 0.02 eV and a dipole correction. The PAW datasets are VASP's Ge_d, H_GW, Si and Sn_d, whose projectors are applied in real space on slabs. Structures were converged on r²SCAN+rVV10's own forces, to 0.03 eV/Å unless a doubt says otherwise, by our optimiser, in which a learned potential only chooses the next point, or for some of this step's minima by a preconditioned L-BFGS on DFT's forces alone. Each energy is then a single point from a fresh start, with its total moment held at a whole number. Where a closed shell on a slab had orbitals that polarise easily, or a narrow gap, a start with opposed moments was tried too, and a triplet if that won, if the gap was narrow or, in r²SCAN+rVV10, if one atom had filled and empty levels close together. A molecule with a small gap was tried at other total moments. Other methods began from r²SCAN+rVV10's moments, and on a slab kept an open shell's total. The lowest state is given, and that search can miss a lower one. The values in HSE06-D3(BJ), rev-vdW-DF2 and RPBE are such single points on r²SCAN+rVV10's structures, and not those methods' own minima or saddles. RPBE has no dispersion term, so can put a state that dispersion binds, as it does a large adsorbed molecule, far too high. Short launches in RPBE start each run, seed its spins, and print the charges of r²SCAN+rVV10's orbitals, which they then hold still. Their energies and forces, of which VASP can warn, aren't used.", "search": "Paths were searched with the potential PET-MAD (PET-MAD-S 1.6, learned from r²SCAN without spin), with D3(BJ) added. From 7 choices of reacting atoms it relaxed 300 poses with the bonds half made, tried to climb from 43 of them to saddles, and drove the bonds from 30 other starts, and found 10 paths, repeats included. The choices were of these sorts: the group's H moves to a surface Ge atom that is two bonds from its site, and its Sn atom bonds to a surface Ge atom that is bonded to its site; the group's H moves to a surface Ge atom that is two bonds from its site, and its Sn atom bonds to a surface Ge atom that is two bonds from its site; the group's H moves to a surface Ge atom that is three or more bonds from its site, and its Sn atom bonds to a surface Ge atom that is bonded to its site; the group's H moves to a surface Ge atom that is three or more bonds from its site, and its Sn atom bonds to a surface Ge atom that is two bonds from its site. 2 of the lowest paths were then tried in DFT. The record gives one that runs downhill from the gas if there is one, and otherwise the lowest, preferring those without side reactions. Each saddle has a negative curvature in DFT, and was followed down on both sides. A lower path, or another reaction altogether, may exist.", "zero_point_terms": "They are harmonic, from the vibrations of 13 atoms at and around the reacting bonds, with all the others held. Each is for r²SCAN+rVV10's own states, and needn't suit a method whose value is between others. DFT's are from central differences of 0.03 Å, which soften the turning of an X–H, so that a free H₂'s or HF's reads up to about 200i cm⁻¹. "}, "known_errors": ["This sort of step missed our check against measurements. Against a barrier that we estimated from the measured lifetime of SiH₃ on Si(001) and an assumed prefactor, with zero-point terms added and the lowest of our mechanisms, r²SCAN+rVV10 was 0.34 eV too low (36% of its size). On the same structures the error was 0.34 eV (37%) in HSE06-D3(BJ), 0.53 eV (56%) in rev-vdW-DF2, 0.40 eV (43%) in RPBE. These checks, and any counts of repeated searches, are from calculations in our DFT code, another code. On our DFT code's structures for 81 cases, VASP's barriers and energies differed from that code's by a mean 0.016 eV in r²SCAN+rVV10 (1.4% of their mean size), by 0.009 eV or less in HSE06-D3(BJ) and RPBE (under 1%), and by 0.031 eV in rev-vdW-DF2 (3%). In the 38 quickest of 64 cases that were repeated whole, r²SCAN+rVV10's values differed by a median 0.013 eV (1%). But three of those searches ended with another path or site, and had values up to fourfold, or 1.5 eV, apart.", "In 94 random steps of this kind, a second search with two to four times the tries found a path more than 0.1 eV lower, or one with no barrier, in 6, where barriers averaged 1.0 eV. Six slower ones hadn't ended, and neither search can find a mechanism that wasn't among its routes.", "In our DFT code, a finer k-mesh moved barriers and reaction energies by under 0.01 eV on average (under 1%), and by 0.17 eV at most.", "Energies are electronic ones, extrapolated to no smearing, with no zero-point, thermal or entropy terms and no spin–orbit coupling. They hold for this slab and coverage, and the slab's size wasn't varied for this case."], "doubts": ["Some of these results are doubtful; see the notes after them."], "reacting_bonds": {"site_and_mechanism": "the group's H moves to a surface Ge atom that is three or more bonds from its site, and its Sn atom bonds to a surface Ge atom that is two bonds from its site", "bonds_to_form": ["H147–Ge10", "Sn146–Ge7"], "bonds_to_break": ["Sn146–H147"]}, "outcome": "One saddle was found on the path.", "values": [{"quantity": "barrier", "definition": "The energy of the saddle less that of the surface before the step.", "eV": {"r²SCAN+rVV10": 0.31, "HSE06-D3(BJ)": 0.33, "rev-vdW-DF2": 0.27, "RPBE": 0.52}, "agreement": "The slab's 3 methods with dispersion span 0.06 eV, or 19% of r²SCAN+rVV10's value.", "zero_point_term_to_add_eV": {"r²SCAN+rVV10": -0.03}}, {"quantity": "reverse barrier", "definition": "The energy of the saddle less that of the path's end.", "eV": {"r²SCAN+rVV10": 0.77, "HSE06-D3(BJ)": 0.69, "rev-vdW-DF2": 0.38, "RPBE": 0.51}, "agreement": "The slab's 3 methods with dispersion span 0.39 eV, or 51% of r²SCAN+rVV10's value.", "zero_point_term_to_add_eV": {"r²SCAN+rVV10": -0.07}}, {"quantity": "reaction energy", "definition": "The energy of the path's end less that of the surface before the step. It's negative where the step releases energy. The product is the minimum in which this path ends, relaxed again from a start with unpaired spins, and may not be the lowest.", "eV": {"RPBE": 0.01}, "zero_point_term_to_add_eV": {"r²SCAN+rVV10": 0.04}}, {"quantity": "reaction energy to the lowest product found", "definition": "The same equation's energy, to the lowest product of a separate search over sites and conformers, which was built by rule and relaxed by DFT. No path to that product was calculated. This case's series take this value. Its route or site, before it relaxed: the group's Sn atom bridges to a Ge atom of the next dimer along the row, and what it loses takes that dimer's other atom. In it Ge15 is bonded to Si27, Si31, Ge16 and Sn146; Ge16 is bonded to H147, Si28, Si32 and Ge15; Sn146 is bonded to H149, H148, Ge11 and Ge15; H147 is bonded to Ge16.", "eV": {"r²SCAN+rVV10": -0.9, "HSE06-D3(BJ)": -0.85, "rev-vdW-DF2": -0.72, "RPBE": -0.63}, "agreement": "The slab's 3 methods with dispersion agree on the sign, and span 0.18 eV, or 20% of r²SCAN+rVV10's value. RPBE, without dispersion, has the same sign as r²SCAN+rVV10."}], "rate_constants": {"about": "log₁₀ of rates in s⁻¹ over one saddle at one site, by harmonic transition-state theory. Each takes its method's energies, and r²SCAN+rVV10's quantum vibrations of the atoms that the zero-point terms cover, with those under 50 cm⁻¹ raised to that. The spread is that of the methods with dispersion. It isn't the whole error, since tunnelling, other paths, anharmonic motion and the other atoms' entropy are left out. None is given where a barrier is too low for the theory, or from a molecule that the method binds by under 3kT. They haven't been checked against measurements, and aren't rates of growth or etching.", "tables": [{"of": "From the surface before the step over the saddle.", "rates": [{"celsius": 400, "log10_per_second": {"r²SCAN+rVV10": 9.6, "HSE06-D3(BJ)": 9.4, "rev-vdW-DF2": 9.9, "RPBE": 8.0}, "spread_in_decades": 0.5}, {"celsius": 600, "log10_per_second": {"r²SCAN+rVV10": 10.1, "HSE06-D3(BJ)": 10.0, "rev-vdW-DF2": 10.3, "RPBE": 8.9}, "spread_in_decades": 0.3}, {"celsius": 800, "log10_per_second": {"r²SCAN+rVV10": 10.4, "HSE06-D3(BJ)": 10.3, "rev-vdW-DF2": 10.6, "RPBE": 9.4}, "spread_in_decades": 0.3}, {"celsius": 1000, "log10_per_second": {"r²SCAN+rVV10": 10.6, "HSE06-D3(BJ)": 10.5, "rev-vdW-DF2": 10.7, "RPBE": 9.8}, "spread_in_decades": 0.2}]}, {"of": "Backwards from the path's end over the saddle.", "rates": [{"celsius": 400, "log10_per_second": {"r²SCAN+rVV10": 7.6, "HSE06-D3(BJ)": 8.2, "rev-vdW-DF2": 10.5, "RPBE": 9.5}, "spread_in_decades": 2.9}, {"celsius": 600, "log10_per_second": {"r²SCAN+rVV10": 8.8, "HSE06-D3(BJ)": 9.3, "rev-vdW-DF2": 11.1, "RPBE": 10.3}, "spread_in_decades": 2.3}, {"celsius": 800, "log10_per_second": {"r²SCAN+rVV10": 9.6, "HSE06-D3(BJ)": 10.0, "rev-vdW-DF2": 11.5, "RPBE": 10.8}, "spread_in_decades": 1.9}, {"celsius": 1000, "log10_per_second": {"r²SCAN+rVV10": 10.2, "HSE06-D3(BJ)": 10.5, "rev-vdW-DF2": 11.7, "RPBE": 11.2}, "spread_in_decades": 1.5}]}]}, "notes": ["HSE06-D3(BJ)'s exact exchange is on VASP's coarser grid (PRECFOCK = Fast). "], "states": {"about": "All of these are r²SCAN+rVV10's, unless a key names another method. An atom's number is its place in the cell, and a bonded neighbour is any atom within about 1.3 times the sum of the covalent radii, which at a saddle can be a mere contact. Energies count from the surface before the step, with any arriving gas far away. An imaginary wavenumber is from DFT's curvature along a direction that the optimiser's model gave, so its size is roughly a lower limit. Stiff vibrations are the harmonic ones above 1300 cm⁻¹, of the atoms around the reacting bonds alone. An atom's moment is that within its Voronoi cell. A slab's gap and edges are those of the whole thin slab at its k-points, surface states and underside included, so they aren't the material's own. Those points omit Γ, so they can overstate even the slab's gap, and serve only to compare states. The dipole is the whole cell's, and is positive where its positive end is on top. Bader's charges are left out where their basins were doubtful, and on a slab with covalent bonds between like atoms, where their signs can mislead. Hirshfeld's are on another scale, and are usually several times smaller. ", "in_order": [{"state": "the surface before the step", "is": "a minimum", "energy_eV": 0.0, "lengths_Å": {"H147–Ge10": 3.04, "Sn146–Ge7": 4.98, "Sn146–H147": 1.73}, "stiff_vibrations_per_cm": [1816, 1906, 1918], "bonded_neighbours_Å": {"Ge7": "Si19 2.37, Si23 2.37, Ge8 2.50", "Ge10": "Si22 2.37, Si26 2.37, Ge9 2.52", "Sn146": "H148 1.71, H149 1.71, H147 1.73, Ge11 2.61", "H147": "Sn146 1.73"}, "hirshfeld_charges_e": {"Ge10": 0.1, "Sn146": 0.3, "H147": -0.1}, "gap_eV": {"r²SCAN+rVV10": 0.91, "HSE06-D3(BJ)": 1.3}, "band_edges_from_the_vacuum_eV": {"r²SCAN+rVV10": {"highest_filled": -5.3, "lowest_empty": -4.39}, "HSE06-D3(BJ)": {"highest_filled": -5.45, "lowest_empty": -4.15}}, "dipole_e_Å": 0.01}, {"state": "the path's start", "is": "a minimum", "energy_eV": -0.01, "lengths_Å": {"H147–Ge10": 1.93, "Sn146–Ge7": 4.48, "Sn146–H147": 1.86}}, {"state": "the saddle", "is": "a saddle", "energy_eV": 0.31, "lengths_Å": {"H147–Ge10": 1.65, "Sn146–Ge7": 3.34, "Sn146–H147": 2.38}, "angles_deg": {"Sn146–H147–Ge10": 132, "H147–Sn146–Ge7": 139}, "stiff_vibrations_per_cm": [1466, 1757, 1846], "bonded_neighbours_Å": {"Ge7": "Si23 2.44, Si19 2.45, Ge8 2.50", "Ge10": "H147 1.65, Si26 2.38, Si22 2.38, Ge9 2.66", "Sn146": "H148 1.72, H149 1.73, Ge11 2.67", "H147": "Ge10 1.65"}, "hirshfeld_charges_e": {"Ge7": -0.07, "Ge10": 0.04, "H147": -0.09}, "gap_eV": {"r²SCAN+rVV10": 0.79, "HSE06-D3(BJ)": 1.14}, "dipole_e_Å": 0.15}, {"state": "the path's end", "is": "a minimum", "lengths_Å": {"H147–Ge10": 1.54, "Sn146–Ge7": 2.69, "Sn146–H147": 4.22}, "stiff_vibrations_per_cm": [1842, 1869, 2057], "bonded_neighbours_Å": {"Ge7": "Si23 2.39, Si19 2.42, Ge8 2.51, Sn146 2.69", "Ge10": "H147 1.54, Si26 2.38, Si22 2.39, Ge9 2.51", "Sn146": "H148 1.72, H149 1.72, Ge7 2.69, Ge11 2.69", "H147": "Ge10 1.54"}, "hirshfeld_charges_e": {"Ge7": -0.03, "Ge10": 0.05, "Sn146": 0.27, "H147": -0.06}, "moments_muB": {"cell": 0.0, "Ge8": 0.59, "Ge9": -0.56}, "gap_eV": {"r²SCAN+rVV10": 0.59, "HSE06-D3(BJ)": 0.94}, "dipole_e_Å": 0.08}]}, "structures": {"about": "Positions in Å of the reacting groups and the atoms that hold them, with the vacuum along +z. The slab is periodic in its plane, so two bonded atoms may be printed a cell apart. The minima and saddles are r²SCAN+rVV10's.", "the path's start": "Ge7 8.14 3.86 15.37; Ge8 10.52 3.78 14.61; Ge9 0.66 7.68 15.51; Ge10 3.20 7.69 14.77; Ge11 8.12 7.69 14.89; Si19 7.74 2.05 13.77; Si22 3.78 5.63 13.74; Si23 7.76 5.64 13.72; Si26 3.78 9.75 13.73; Sn146 6.32 7.68 16.85; H147 4.66 7.71 16.03; H148 6.18 6.25 17.79; H149 6.18 9.04 17.88", "the saddle": "Ge7 8.17 3.99 15.29; Ge8 10.58 3.80 14.63; Ge9 0.69 7.67 15.51; Ge10 3.29 7.68 14.95; Ge11 8.15 7.65 14.83; Si19 7.71 2.07 13.83; Si22 3.77 5.68 13.74; Si23 7.80 5.67 13.55; Si26 3.77 9.70 13.78; Sn146 6.42 6.55 16.55; H147 4.33 7.63 16.22; H148 5.40 5.29 15.98; H149 6.33 6.65 18.27", "the path's end": "Ge7 8.37 4.01 15.04; Ge8 10.88 3.85 14.99; Ge9 0.79 7.68 15.02; Ge10 3.30 7.69 14.98; Ge11 8.31 7.58 15.01; Si19 7.73 2.01 13.84; Si22 3.79 5.67 13.79; Si23 7.85 5.78 13.51; Si26 3.76 9.71 13.79; Sn146 7.52 5.79 16.87; H147 3.78 7.69 16.44; H148 5.81 5.75 17.02; H149 8.22 5.78 18.44"}, "notes_on_the_results": {"doubts": ["A further relaxation, which began with an unpaired electron on each lone dangling bond, lowered the path's end by 0.06 eV in r²SCAN+rVV10, and the values use that form. The way to it wasn't calculated, and any other state with two such bonds may be too high by about as much."]}, "run_times": ["relaxations with the learned potential PET-MAD and D3(BJ) (149 atoms): 70 s on 8 vCPUs (AMD EPYC).", "r²SCAN+rVV10 relaxation in VASP, with the learned potential PET-MAD choosing the steps, 11 runs (149 to 151 atoms): 1,005 to 5,553 s each on 32 vCPUs (AMD EPYC, Intel Xeon).", "r²SCAN+rVV10 single point in VASP, after a rough start in RPBE, 16 runs (149 atoms): 1,305 to 5,676 s each on 32 vCPUs (AMD EPYC, Intel Xeon).", "search for the step's paths with the learned potential PET-MAD and D3(BJ), 2 runs (149 atoms): 4,689 to 8,822 s each on 16 vCPUs (AMD EPYC).", "r²SCAN+rVV10 search for saddles and their ends in VASP, with the learned potential PET-MAD choosing the steps, 3 runs (149 atoms): 7,710 to 56,404 s each on 32 vCPUs (AMD EPYC, Intel Xeon).", "search for the lowest product with the learned potential PET-MAD and D3(BJ) (149 atoms): 514 s on 16 vCPUs (AMD EPYC).", "rev-vdW-DF2 single point in VASP, after a rough start in RPBE, 4 runs (149 atoms): 740 to 1,637 s each on 16 vCPUs (AMD EPYC, Intel Xeon).", "RPBE single point in VASP, after a rough start in RPBE, 4 runs (149 atoms): 384 to 524 s each on 16 vCPUs (AMD EPYC, Intel Xeon).", "HSE06-D3(BJ) single point in VASP, after a rough start in RPBE, 7 runs (149 atoms): 1,865 to 7,425 s each on 32 vCPUs (AMD EPYC, Intel Xeon).", "rev-vdW-DF2 single point in VASP, after a rough start in RPBE, 3 runs (149 atoms): 598 to 806 s each on 32 vCPUs (Intel Xeon).", "RPBE single point in VASP, after a rough start in RPBE, 3 runs (149 atoms): 649 to 891 s each on 32 vCPUs (AMD EPYC, Intel Xeon).", "r²SCAN+rVV10 force constants by finite differences in VASP, 7 runs (149 atoms): 12,417 to 28,003 s each on 32 vCPUs (AMD EPYC, Intel Xeon).", "r²SCAN+rVV10 relaxation in VASP, by a preconditioned L-BFGS, 2 runs (149 atoms): 1,483 to 4,954 s each on 32 vCPUs (AMD EPYC, Intel Xeon)."]}